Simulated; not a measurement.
{"formula": "GaVO4", "space_group": "C2/m", "property": "point defect", "of": {"defect": "Si on Ga's site"}, "method": {"name": "HSE06 supercell at one k-point, with the atoms held where r²SCAN left them after a search in PBEsol, and corrected for its size", "program": "VASP 6.6.1, with our DFT code for the band gap and the permittivities, and pydefect 0.10.1 for the correction"}, "notes": ["Charges from +1 to −1 were calculated, in a supercell of 96 atoms whose images lie 9.8 Å apart. There, at one mean-value k-point, away from Γ, VASP relaxed ten defect structures with PBEsol, and then, with r²SCAN, the best at each charge that the defect held. A relaxation stops, often at its first step in the second functional, once it is predicted to gain under 4 meV more in the first or 8 meV in the second, and that gain is counted. One that runs out of steps may have up to 50 meV left. The size correction (after Kumagai and Oba) uses a static permittivity of 16 to 75 by axis.", "Only the nearest neighbours are listed, so longer bonds may be left out.", "In such a compound of V, HSE06's gap may be too wide as well as too narrow, and the levels' depths err with it.", "The remaining notes are on the crystal's structure and ground state.", "In our tests on thirteen oxides of pentavalent V, the gap in r²SCAN was from 13% narrower than the measured one to 30% wider, and more often wider."], "caution": "Some of these results are doubtful; see the notes after them.", "values": {"host_band_gap_eV": 3.71, "stable_charges": [1, 0], "further_charges_may_be_stable": true, "transition_levels": [{"charges": "+1/0", "above_valence_band_eV": 2.5, "below_conduction_band_eV": 1.21}]}, "structure": {"cell": {"a": 12.028, "b": 3.615, "c": 6.548, "beta": 107.58}, "sites": [["Ga", "4i", 0.1991, 0, 0.3076], ["V", "4i", 0.0996, 0, 0.7348], ["O", "4i", 0.0488, 0, 0.3491], ["O", "4i", 0.1366, 0, 0.9978], ["O", "4i", 0.2557, 0, 0.6515], ["O", "4i", 0.3712, 0, 0.3046]], "relaxed_in": "r²SCAN", "starting_structure": "a calculated one from the Alexandria database"}, "ground_state": {"method": "r²SCAN", "program": "our DFT code", "energy_above_hull_meV_per_atom": 24, "magnetic_order": "none"}, "notes_on_the_results": {"notes": ["VASP then ran HSE06 on two of the defect's structures and on the perfect cell, with the atoms held. Those are the states that were stable in r²SCAN or might become so, and the hybrid hasn't tested any other charge. The valence-band top is the perfect cell's highest level, moved by r²SCAN's step from its k-point to the true top, and the gap of 3.7 eV is HSE06's by our DFT code.", "As the Fermi level rises through the gap, the defect's charge goes from +1 to 0. (+1/0) lies 2.50 eV above the valence-band top and 1.21 eV below the conduction-band bottom. No negative state was found to be stable in the gap (but no starting structure put a second electron into the first one's distortion).", "Counting from the valence-band top, the study from r²SCAN's energies, in the same gap, has (+1/0) at 2.98 eV. That study's energy at a charge of 0 isn't plain r²SCAN's, whose self-interaction tends to spread a carrier. The trapped electron's energy is taken from its orbital, as calculated in the same structure without that carrier.", "At a charge of +1, it has 6 O at 1.75 to 1.93 Å, where Ga had 6 O at 1.88 to 2.15 Å. At a charge of 0, with one unpaired electron and 81% of the atoms' spin on one V, it has 6 O at 1.70 to 1.94 Å, where Ga had 6 O at 1.88 to 2.15 Å.", "At a charge of 0, HSE06 leaves a force of 1.2 eV/Å, net of any in the perfect cell, on an atom, so that state might gain up to some tenths of an eV by relaxing. With self-interaction taken out, the study in r²SCAN traps an electron 0.74 eV from the conduction-band bottom, at a charge of 0. Methods can differ by half an eV or more on such a carrier, even on one structure.", "At a charge of −1 the extra electrons spread widely from each of the search's usual starting structures that settled in PBEsol, whose conduction band lies too low. So four distorted starting structures were relaxed again at a k-point where that band lies 0.06 eV higher. None gave a settled structure with those electrons localised in the gap. A DX centre isn't ruled out.", "The remaining notes are on the crystal's structure and ground state.", "The crystal lies 24 meV per atom above another structure of this formula, one built by analogy with a form of InVO₄, in space group Cmcm."], "on_the_method": {"known_error": "Twenty donors' levels were 0.13 eV from measured ones on average, but the eight deeper than 0.1 eV were 0.3 off and the worst 1.2."}}, "run_times": {"this_property": ["Our DFT code, r²SCAN single point (12 atoms, 80 k-points): 9 s on 4 vCPUs (Intel Xeon).", "Our DFT code, HSE06 single point with band energies (12 atoms, 80 k-points, bands at 7 k-points): 1.8 min on 16 vCPUs (Intel Xeon).", "Our DFT code, r²SCAN single point with band energies (12 atoms, 196 k-points, bands at 4 k-points): 8 s on 4 vCPUs (Intel Xeon).", "Our DFT code, r²SCAN DFPT Γ-point phonons, permittivity and Born charges with their ground state (12 atoms, 108 k-points, further k-points of its own for the field's response): 27 s on 16 vCPUs (AMD EPYC).", "pydefect, finite-size charge corrections, 18 runs: 2 to 5 s each on 4 vCPUs, summing to 67 s.", "Its runs, timed or not, include those on the perfect crystal, and the semilocal search for the defect's structures."]}}